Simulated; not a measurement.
{"material": "amorphous SiO₂/largely crystalline HfO₂ with an oxide layer of 75% Tl and 25% Lu", "family": "dipole layers between amorphous silica and largely crystalline hafnia", "design": {"dopant": "Tl", "codopant": "Lu", "share": 25}, "added_cations_1e14_per_cm2": {"Lu": 1.81, "Tl": 5.44}, "method": "Learned potentials made this structure. NEP89 quenched the two films, and PET-MAD relaxed them, and then, with every mass set to 25 u, melted the middle of the stack at 5000 K, held it at 3200 K for 4.5 ps, cooled it to 1400 K in 9 ps and then to 100 K, and relaxed it. r²SCAN at 500 eV (PAW, Γ point, dipole correction) then relaxed it for up to 12 steps, towards 0.12 eV/Å. Atoms tagged 0 stayed where the potentials put them, and those tagged 2 moved as one body. The undoped stacks' and crystalline oxides' values were calculated beforehand in the DFT code, with the same PAW files. A threshold shift is the vacuum step of a blank, which is the same stack with a layer of HfO₂, less this stack's.", "check_against_measurements": "This method missed its check: for six elements, differences between mean shifts were 0.32 V off, where 0.25 was allowed and predicting no change gives 0.44. That supports a large change's direction, and not its size. The other quantities are unchecked. No measured shift was compared for Lu. No measured shift was compared for Tl.", "limits": "There is no silicon channel, gate metal or fixed charge, and the layer was put at the interface by hand. The potentials have no explicit long-range electrostatics. PET-MAD's energies favour large dipoles more than r²SCAN's do, so it probably exaggerates differences between layers. The slab's free faces can set its gap. The melt's height is fixed by an assumed volume for each oxide, which the added thickness mostly repeats.", "note": "This is one small glass. Its step scatters from glass to glass by 0.6 to 1.2 V, depending on the layer, so only the mean of many is a prediction. A state's shares are as the DFT code divides it among the atoms, and another division would give other shares.", "zero_of_the_shifts": "The blank only adds HfO₂ to HfO₂, which should shift nothing, yet its vacuum step lies 0.26 ± 0.05 V from that of the stack with no layer, for an unknown cause. So the zero of these shifts is unsure by about that much, and those from the blank were mostly more negative than the measured ones.", "threshold_shift_of_all_cells_V": {"mean": -0.872, "standard_error": 0.071, "cells": 125, "mean_from_the_stack_with_no_layer": -0.607}, "r2SCAN": {"vacuum_step_hafnia_less_silica_eV": -0.35, "slab_gap_eV": 3.286, "highest_filled_state_shares": {"O": 0.53, "Si": 0.0, "Hf": 0.04, "Tl": 0.42, "Lu": 0.0}, "lowest_empty_state_shares": {"O": 0.38, "Si": 0.01, "Hf": 0.17, "Tl": 0.44, "Lu": 0.0}, "threshold_shift_V": -0.916, "largest_force_left_eV_per_angstrom": 0.106, "dopants": {"Lu": {"effective_coordination_number": 5.13, "oxygen_bond_angstrom": 2.183, "share_of_its_oxygens_on_Si": 0.5, "share_of_its_oxygens_on_Hf": 0.5}, "Tl": {"effective_coordination_number": 3.49, "oxygen_bond_angstrom": 2.596, "share_of_its_oxygens_on_Si": 0.52, "share_of_its_oxygens_on_Hf": 0.71}}, "Si_O_Si_bridges": 41, "oxygens_on_one_Si": 14, "O_O_bonds": 0}, "structure_from_the_learned_potentials": {"cell_angstrom": [10.5, 10.5, 29.0], "elements": "O O Si O O O O O O Si Si O Si Si Si O O O Si O O O Si O O O Si Si O O Si O O O Si O Si O O Si O O O O O Si O Si O Si Si O O Si Si Si O O O O O Si O O O O Si Si O O O O Hf O O Hf Hf O O Hf O O O Hf O O O O O O O O O Hf O O O Hf Hf O O Hf O Hf O O Hf O Hf O Hf O O O Hf O Hf Hf O O O O O Hf Hf O Hf Hf Hf Hf O O O O O O Hf O O O O Hf O O O O Tl Tl O O Tl O O Tl Tl Lu Lu Tl", "tags": "01111011100000101111101111100001011011100010001001100011011011101101010121122121111122211211222211222111122221212111122222112112111111221122222211111111111111", "positions_angstrom": [[4.499, 5.243, 8.036], [2.183, 2.64, 9.523], [5.239, 7.921, 14.404], [6.326, 0.805, 12.472], [2.594, 8.636, 11.791], [5.368, 9.921, 7.866], [8.908, 8.424, 15.332], [9.266, 2.164, 12.416], [7.861, 5.638, 11.136], [0.792, 3.009, 8.687], [7.914, 2.068, 6.412], [8.447, 5.785, 8.546], [2.76, 0.124, 5.672], [0.438, 2.083, 5.902], [7.856, 6.552, 9.809], [2.792, 8.955, 5.258], [3.727, 2.868, 11.713], [8.816, 7.812, 10.118], [8.421, 5.268, 12.6], [4.434, 7.528, 12.993], [0.301, 9.461, 10.703], [0.823, 3.657, 5.517], [4.168, 8.134, 11.472], [5.956, 0.879, 9.88], [8.004, 10.1, 10.837], [9.953, 4.797, 12.467], [2.332, 2.305, 11.08], [3.788, 9.513, 8.06], [1.086, 4.467, 7.968], [6.609, 2.054, 5.407], [2.963, 7.455, 6.089], [4.004, 7.133, 10.214], [4.731, 3.863, 5.782], [5.303, 6.538, 15.295], [4.905, 5.954, 9.499], [4.02, 1.155, 5.253], [4.059, 4.484, 11.988], [6.679, 8.555, 13.974], [4.434, 9.05, 15.222], [8.201, 5.135, 7.089], [9.337, 1.757, 5.659], [6.716, 5.608, 6.52], [1.263, 2.985, 12.037], [8.079, 3.522, 7.116], [2.84, 0.066, 7.291], [6.01, 0.874, 8.282], [6.315, 6.781, 9.39], [5.057, 2.26, 5.94], [9.622, 5.495, 6.318], [8.574, 4.842, 17.402], [10.402, 3.236, 12.795], [3.342, 8.028, 7.566], [1.396, 0.926, 5.212], [5.08, 5.308, 6.507], [1.934, 9.757, 10.749], [8.242, 8.078, 13.92], [7.493, 1.018, 7.603], [2.197, 0.706, 11.383], [8.043, 6.486, 13.596], [1.676, 6.366, 6.106], [4.957, 4.822, 10.644], [6.42, 10.446, 11.134], [10.084, 2.997, 9.67], [4.261, 6.503, 5.709], [3.029, 9.619, 9.54], [10.016, 4.074, 17.589], [0.707, 5.04, 6.456], [9.232, 9.05, 11.079], [0.707, 1.94, 7.484], [4.934, 4.498, 13.355], [5.08, 1.998, 7.553], [5.375, 9.186, 11.207], [9.17, 4.579, 22.249], [5.469, 9.835, 20.153], [5.878, 7.17, 19.504], [3.918, 1.992, 23.355], [7.418, 1.993, 23.357], [0.556, 1.45, 18.537], [5.667, 5.941, 23.73], [6.305, 4.605, 14.865], [2.298, 3.905, 16.87], [3.652, 7.558, 17.605], [0.818, 6.38, 17.375], [0.151, 7.801, 16.105], [0.414, 8.715, 21.973], [9.171, 3.137, 23.779], [3.918, 8.715, 21.97], [0.189, 6.465, 14.606], [7.291, 4.265, 18.264], [3.922, 5.993, 21.771], [8.392, 0.807, 14.84], [3.792, 5.28, 18.701], [7.412, 8.714, 21.972], [9.163, 9.827, 22.256], [7.416, 5.995, 21.771], [9.164, 0.693, 23.729], [2.596, 5.617, 15.012], [0.369, 6.068, 19.439], [5.666, 9.831, 22.259], [7.422, 3.464, 21.963], [2.167, 3.134, 23.773], [0.606, 10.152, 19.277], [9.372, 9.691, 20.061], [5.16, 3.59, 18.57], [1.499, 4.543, 19.884], [0.418, 5.995, 21.77], [5.671, 4.581, 22.248], [5.667, 0.696, 23.736], [0.415, 7.238, 23.359], [0.95, 9.2, 17.516], [3.916, 7.239, 23.359], [2.38, 10.082, 20.124], [9.162, 8.383, 23.784], [5.104, 4.292, 16.601], [7.591, 1.912, 13.52], [1.878, 7.319, 19.836], [7.327, 5.816, 19.709], [0.416, 1.992, 23.353], [2.166, 5.939, 23.726], [3.92, 3.463, 21.961], [2.166, 0.692, 23.726], [0.414, 0.744, 21.77], [9.192, 5.059, 20.212], [1.584, 3.125, 18.52], [7.413, 7.239, 23.36], [5.803, 4.544, 20.194], [3.641, 5.682, 16.645], [2.166, 9.826, 22.254], [2.984, 9.141, 16.651], [3.849, 6.949, 19.733], [3.605, 0.161, 17.668], [8.703, 6.354, 18.117], [1.756, 8.477, 15.115], [6.231, 2.612, 14.89], [3.924, 0.744, 21.772], [2.166, 8.382, 23.782], [4.147, 0.637, 19.561], [3.382, 2.593, 19.169], [7.414, 0.745, 21.773], [0.418, 3.464, 21.959], [5.663, 8.386, 23.788], [2.17, 4.578, 22.248], [9.167, 5.941, 23.728], [5.669, 3.139, 23.774], [7.582, 4.056, 13.259], [0.198, 3.138, 14.386], [3.726, 2.197, 14.385], [8.25, 1.906, 19.664], [2.766, 5.415, 12.135], [8.128, 4.878, 15.863], [0.165, 0.732, 15.15], [5.771, 1.76, 18.829], [9.146, 8.668, 12.671], [6.427, 0.422, 16.28], [7.287, 9.14, 18.741], [1.979, 6.849, 13.455], [0.638, 4.691, 15.708], [7.894, 3.021, 10.054]]}, "structure_after_r2SCAN": {"cell_angstrom": [10.5, 10.5, 29.0], "elements": "O O Si O O O O O O Si Si O Si Si Si O O O Si O O O Si O O O Si Si O O Si O O O Si O Si O O Si O O O O O Si O Si O Si Si O O Si Si Si O O O O O Si O O O O Si Si O O O O Hf O O Hf Hf O O Hf O O O Hf O O O O O O O O O Hf O O O Hf Hf O O Hf O Hf O O Hf O Hf O Hf O O O Hf O Hf Hf O O O O O Hf Hf O Hf Hf Hf Hf O O O O O O Hf O O O O Hf O O O O Tl Tl O O Tl O O Tl Tl Lu Lu Tl", "tags": "01111011100000101111101111100001011011100010001001100011011011101101010121122121111122211211222211222111122221212111122222112112111111221122222211111111111111", "positions_angstrom": [[4.499, 5.243, 8.036], [2.185, 2.607, 9.489], [5.378, 7.819, 14.367], [6.381, 0.779, 12.478], [2.687, 8.639, 11.806], [5.368, 9.921, 7.866], [9.046, 8.33, 15.316], [9.362, 2.128, 12.292], [7.898, 5.695, 11.133], [0.792, 3.009, 8.687], [7.914, 2.068, 6.412], [8.447, 5.785, 8.546], [2.76, 0.124, 5.672], [0.438, 2.083, 5.902], [7.873, 6.584, 9.794], [2.792, 8.955, 5.258], [3.825, 2.829, 11.626], [8.844, 7.845, 10.055], [8.508, 5.236, 12.553], [4.555, 7.468, 12.954], [0.363, 9.439, 10.705], [0.823, 3.657, 5.517], [4.246, 8.11, 11.465], [6.006, 0.869, 9.88], [8.066, 10.098, 10.868], [10.028, 4.772, 12.35], [2.408, 2.288, 11.04], [3.788, 9.513, 8.06], [1.086, 4.467, 7.968], [6.609, 2.054, 5.407], [2.963, 7.455, 6.089], [4.026, 7.125, 10.202], [4.731, 3.863, 5.782], [5.502, 6.438, 15.238], [4.935, 5.956, 9.493], [4.02, 1.155, 5.253], [4.165, 4.43, 11.969], [6.802, 8.495, 13.934], [4.538, 8.906, 15.193], [8.201, 5.135, 7.089], [9.337, 1.757, 5.659], [6.716, 5.608, 6.52], [1.361, 3.009, 11.978], [8.079, 3.522, 7.116], [2.84, 0.066, 7.291], [6.01, 0.874, 8.282], [6.332, 6.808, 9.369], [5.057, 2.26, 5.94], [9.622, 5.495, 6.318], [8.794, 4.622, 17.288], [10.478, 3.214, 12.703], [3.342, 8.028, 7.566], [1.396, 0.926, 5.212], [5.08, 5.308, 6.507], [1.993, 9.744, 10.766], [8.361, 8.001, 13.911], [7.493, 1.018, 7.603], [2.255, 0.697, 11.384], [8.156, 6.405, 13.611], [1.676, 6.366, 6.106], [5.054, 4.826, 10.63], [6.474, 10.43, 11.132], [10.075, 3.016, 9.653], [4.261, 6.503, 5.709], [3.059, 9.614, 9.54], [10.234, 3.851, 17.421], [0.707, 5.04, 6.456], [9.291, 9.032, 11.066], [0.707, 1.94, 7.484], [5.044, 4.376, 13.326], [5.08, 1.998, 7.553], [5.449, 9.16, 11.179], [9.435, 4.303, 22.168], [5.694, 9.58, 20.054], [6.164, 6.935, 19.473], [4.184, 1.716, 23.274], [7.684, 1.717, 23.276], [0.789, 1.26, 18.517], [5.933, 5.665, 23.649], [6.474, 4.516, 14.81], [2.558, 3.748, 16.768], [3.881, 7.405, 17.599], [1.038, 6.212, 17.327], [0.274, 7.664, 16.115], [0.68, 8.44, 21.892], [9.436, 2.861, 23.698], [4.183, 8.439, 21.89], [0.327, 6.357, 14.592], [7.535, 4.018, 18.165], [4.188, 5.717, 21.69], [8.588, 0.679, 14.733], [4.058, 5.094, 18.671], [7.678, 8.438, 21.891], [9.428, 9.552, 22.176], [7.682, 5.719, 21.69], [9.429, 0.417, 23.648], [2.794, 5.624, 15.007], [0.628, 5.849, 19.398], [5.931, 9.555, 22.179], [7.688, 3.189, 21.882], [2.433, 2.858, 23.692], [0.818, 9.982, 19.299], [9.58, 9.432, 20.007], [5.404, 3.386, 18.478], [1.727, 4.293, 19.77], [0.684, 5.72, 21.689], [5.936, 4.305, 22.167], [5.932, 0.42, 23.655], [0.68, 6.962, 23.279], [1.116, 9.006, 17.546], [4.182, 6.963, 23.278], [2.634, 9.829, 20.055], [9.428, 8.107, 23.703], [5.326, 4.169, 16.544], [7.758, 1.824, 13.475], [2.151, 7.061, 19.83], [7.586, 5.558, 19.629], [0.682, 1.716, 23.272], [2.431, 5.663, 23.645], [4.186, 3.187, 21.88], [2.432, 0.416, 23.646], [0.68, 0.468, 21.689], [9.456, 4.819, 20.132], [1.856, 2.909, 18.404], [7.678, 6.963, 23.28], [6.079, 4.269, 20.116], [3.857, 5.536, 16.629], [2.431, 9.55, 22.174], [3.118, 8.958, 16.656], [4.12, 6.774, 19.695], [3.794, -0.022, 17.61], [8.927, 6.122, 18.03], [1.836, 8.415, 15.106], [6.433, 2.515, 14.849], [4.189, 0.468, 21.691], [2.431, 8.106, 23.701], [4.391, 0.424, 19.499], [3.63, 2.383, 19.088], [7.679, 0.469, 21.692], [0.684, 3.188, 21.878], [5.929, 8.11, 23.708], [2.435, 4.302, 22.167], [9.432, 5.665, 23.647], [5.934, 2.863, 23.693], [7.689, 3.986, 13.158], [0.245, 3.109, 14.295], [4.04, 1.916, 14.245], [8.457, 1.661, 19.588], [2.884, 5.373, 12.121], [8.3, 4.727, 15.77], [0.309, 0.788, 15.315], [6.007, 1.542, 18.751], [9.231, 8.574, 12.633], [6.59, 0.25, 16.211], [7.495, 8.897, 18.62], [2.101, 6.807, 13.456], [0.891, 4.578, 15.645], [7.896, 3.04, 10.058]]}, "run_times": ["melt and quench of 2 cells with the learned potential PET-MAD, 64 runs (158 atoms): 1,978 to 5,809 s each on 4 vCPUs (AMD EPYC, Intel Xeon).", "r²SCAN relaxation, 126 runs (158 atoms): 113 to 1,008 s each on 16 vCPUs (AMD EPYC, Intel Xeon).", "HSE06 single point, 3 runs (158 atoms): 393 to 486 s each on 16 vCPUs (AMD EPYC)."]}